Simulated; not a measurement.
{"formula": "C9H12O3S", "space_group": "P2_1", "property": "refractive index and optical absorption", "method": {"name": "r²SCAN+rVV10 by independent particles, moved to HSE06's gap, without excitons, local fields, phonons or spin–orbit coupling", "program": "dft", "known_error": "In our tests on three crystals of molecules or rare-gas atoms the refractive index was 6 to 9% too high, partly because their relaxed cells are denser than the measured ones."}, "notes": ["Local fields, which are strong in a molecule or a molecular ion, would lower the index most along its bonds, and can halve the birefringence, though they hardly changed a carbonate's.", "The onsets rest on HSE06's gap, which is too narrow in such crystals, and leave out excitons, which lower a real edge and so take back much of that error, or reverse it. In our two tests, that gap lay 0.3 and 0.4 eV above the measured edge of absorption.", "Coordinates of k are in the reciprocal axes of the conventional cell.", "The remaining notes are on the crystal's structure and ground state.", "In a crystal of molecules, the gap in r²SCAN+rVV10 was typically 35 to 45% narrower than by G₀W₀ in our tests."], "values": {"refractive_index_at_long_wavelengths": 1.71, "electronic_permittivity": 2.91, "refractive_index_at_589_nm": 1.74, "refractive_index_at_589_nm_by_polarisation": {"at 42° from c": 1.65, "along b": 1.75, "at 43° from a": 1.81}, "birefringence_at_long_wavelengths": 0.145, "birefringence_at_589_nm": 0.165, "abbe_number": 30, "onset_of_direct_absorption_at_1_per_μm_eV": 4.77, "onset_above_band_gap_eV": 0.09, "onset_of_direct_absorption_at_10_per_μm_eV": 4.86, "direct_absorption_at_589_nm_per_μm": 0, "efficiency_of_an_ideal_solar_cell_0.5_μm_thick_by_direct_absorption_percent": 0.0}, "structure": {"cell": {"a": 7.532, "b": 5.346, "c": 11.375, "beta": 91.19}, "sites": [["C", "2a", 0.0237, -0.006, 0.1464], ["C", "2a", 0.0309, 0.122, 0.7144], ["C", "2a", 0.0504, 0.5, 0.3833], ["C", "2a", 0.0569, 0.8342, 0.2527], ["C", "2a", 0.174, 0.4867, 0.8861], ["C", "2a", 0.2005, 0.6182, 0.4248], ["C", "2a", 0.3175, 0.5441, 0.526], ["C", "2a", 0.4519, 0.6882, 0.8722], ["C", "2a", 0.4711, 0.4051, 0.1936], ["H", "2a", 0.0023, 0.329, 0.4224], ["H", "2a", 0.0582, 0.1892, 0.1655], ["H", "2a", 0.1477, 0.0521, 0.7606], ["H", "2a", 0.1509, 0.0481, 0.003], ["H", "2a", 0.2824, 0.3559, 0.5546], ["H", "2a", 0.3025, 0.6685, 0.6016], ["H", "2a", 0.3329, 0.4327, 0.1658], ["H", "2a", 0.4577, 0.546, 0.5031], ["H", "2a", 0.4564, 0.717, 0.967], ["H", "2a", 0.4572, 0.0773, 0.8255], ["H", "2a", 0.475, 0.3727, 0.2883], ["H", "2a", 0.4823, 0.0117, 0.1475], ["O", "2a", 0.124, 0.9025, 0.0519], ["O", "2a", 0.2417, 0.3287, 0.9496], ["O", "2a", 0.2648, 0.6686, 0.8363], ["S", "2a", 0.24, 0.8836, 0.3435]], "relaxed_in": "r²SCAN+rVV10", "starting_structure": "a measured one from the Crystallography Open Database"}, "ground_state": {"method": "r²SCAN+rVV10", "program": "dft", "energy_above_hull_meV_per_atom": 171, "magnetic_order": "none"}, "notes_on_the_results": {"notes": ["Every transition is moved up by 0.83 eV, which makes the least direct gap 4.77 eV, as in HSE06. The band gap in HSE06 is 4.68 eV, and without phonons nothing is absorbed between the two.", "The transition across r²SCAN+rVV10's least direct gap, at the zone-boundary point k = (0.5, 0, 0), is weak: its Kane energy 2|p|²/m is 0.72 eV, as a mean over polarisations. The first transition at that point whose mean Kane energy is 1 eV or more lies 2.49 eV higher. But absorption is strong just above that gap, so the transition across the least direct gap doesn't describe the edge.", "Some polarisation reaches 1 per μm at 4.77 eV, and at 4.96 eV all of them do, a spread of 0.19 eV. The first polarisation lies at 26° from c and the last at 29° from a, 86° apart.", "Up to 12 eV, the mean ε₂, smoothed by 0.1 eV, has 6 peaks, of which the lowest in energy and the most prominent are 3.1 at 5.1 eV, 2.7 at 5.6 eV, 1.7 at 7.4 eV and 2.2 at 9.1 eV."]}, "run_times": {"this_property": ["HSE06 single point with band energies (50 atoms, 18 k-points, bands at 6 k-points): 32 s on 16 vCPUs (AMD EPYC).", "r²SCAN+rVV10 single point with independent-particle optics (50 atoms, 36 k-points, 18-point k-mesh for the optics, 187 bands, k·p interpolation between the k-points): 29 s on 16 vCPUs (AMD EPYC).", "r²SCAN+rVV10 single point with independent-particle optics (50 atoms, 36 k-points, 1 k-point for the optics, 74 empty bands): 29 s on 16 vCPUs (AMD EPYC).", "Together these used 24 vCPU-minutes."]}}